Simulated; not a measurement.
{"material": "amorphous SiO₂/largely crystalline HfO₂ with an oxide layer of 50% B and 50% Dy", "family": "dipole layers between amorphous silica and largely crystalline hafnia", "design": {"dopant": "B", "codopant": "Dy", "share": 50}, "added_cations_1e14_per_cm2": {"B": 3.63, "Dy": 3.63}, "method": "Learned potentials made this structure. NEP89 quenched the two films, and PET-MAD relaxed them, and then, with every mass set to 25 u, melted the middle of the stack at 5000 K, held it at 3200 K for 4.5 ps, cooled it to 1400 K in 9 ps and then to 100 K, and relaxed it. r²SCAN in our DFT code at 500 eV (PAW, Γ point, dipole correction) then relaxed it for up to 12 steps, towards 0.12 eV/Å. Atoms tagged 0 stayed where the potentials put them, and those tagged 2 moved as one body. The undoped stacks' and crystalline oxides' values were calculated beforehand in our DFT code, with the same PAW files. A threshold shift is the vacuum step of a blank, which is the same stack with a layer of HfO₂, less this stack's. The learned potential is poor for open 4f shells, so it melted Y in place of Dy, and only the DFT relaxation tells the two apart. There Dy is trivalent, with its 4f electrons held in the core, so their levels are left out of the gap.", "check_against_measurements": "This method missed its check: for six elements, differences between mean shifts were 0.32 V off, where 0.25 was allowed and predicting no change gives 0.44. That supports a large change's direction, and not its size. The other quantities are unchecked. No measured shift was compared for B. Measured with Dy alone, in other stacks: about −0.25 V from a 1 nm cap, of which an unknown share reached the interface (Van Elshocht et al., Journal of Vacuum Science and Technology B 27, 209, 2009).", "limits": "There is no silicon channel, gate metal or fixed charge, and the layer was put at the interface by hand. The potentials have no explicit long-range electrostatics. PET-MAD's energies favour large dipoles more than r²SCAN's do, so it probably exaggerates differences between layers. The slab's free faces can set its gap. The melt's height is fixed by an assumed volume for each oxide, which the added thickness mostly repeats.", "note": "This is one small glass. Its step scatters from glass to glass by 0.6 to 1.2 V, depending on the layer, so only the mean of many is a prediction. A state's shares are as our DFT code divides it among the atoms, and another division would give other shares.", "caution": "Some of these results are doubtful; see the notes after them.", "zero_of_the_shifts": "The blank only adds HfO₂ to HfO₂, which should shift nothing, yet its vacuum step lies 0.26 ± 0.05 V from that of the stack with no layer, for an unknown cause. So the zero of these shifts is unsure by about that much, and those from the blank were mostly more negative than the measured ones.", "threshold_shift_of_all_cells_V": {"mean": -0.361, "standard_error": 0.077, "cells": 128, "mean_from_the_stack_with_no_layer": -0.097}, "r2SCAN": {"vacuum_step_hafnia_less_silica_eV": -1.397, "slab_gap_eV": 3.845, "highest_filled_state_shares": {"Si": 0.02, "O": 0.94, "Hf": 0.01, "Dy": 0.02, "B": 0.02}, "lowest_empty_state_shares": {"Si": 0.0, "O": 0.39, "Hf": 0.61, "Dy": 0.0, "B": 0.0}, "threshold_shift_V": -0.082, "largest_force_left_eV_per_angstrom": 0.106, "dopants": {"B": {"effective_coordination_number": 2.97, "oxygen_bond_angstrom": 1.371, "share_of_its_oxygens_on_Si": 0.08, "share_of_its_oxygens_on_Hf": 0.58}, "Dy": {"effective_coordination_number": 5.48, "oxygen_bond_angstrom": 2.276, "share_of_its_oxygens_on_Si": 0.5, "share_of_its_oxygens_on_Hf": 0.3}}, "Si_O_Si_bridges": 44, "oxygens_on_one_Si": 8, "O_O_bonds": 0}, "structure_from_the_learned_potentials": {"cell_angstrom": [10.5, 10.5, 29.0], "elements": "Si O Si O O O O O O Si O O Si O O O Si O O O Si O O O Si O O O O O Si O Si Si Si Si Si Si O O O O O Si Si O O O Si O O Si O Si Si O O Si O Si O O O O Si O O O O O Si O O Hf O O O O O O O O Hf Hf O Hf O O Hf O O O O O O O O O Hf Hf Hf Hf Hf Hf Hf O Hf O O O O O Hf Hf Hf Hf O O O Hf O O O Hf O O O Hf O O O O O Hf Hf O O O O Hf O Hf O O O O Dy O O B B O O Dy O Dy O B O O O B O Dy", "tags": "00101001100001000111111100000101000011100011011011010110011001000110111021122122111211212121211222121211122111121121221122221122221212211212122111111111111111111111", "positions_angstrom": [[4.132, 8.754, 5.976], [2.688, 8.373, 5.275], [9.58, 9.59, 12.845], [7.721, 10.191, 6.338], [8.484, 8.387, 12.442], [3.812, 10.216, 6.584], [1.936, 1.716, 6.095], [3.661, 3.098, 10.32], [4.051, 7.876, 12.987], [5.612, 3.394, 6.688], [0.353, 2.418, 8.185], [10.269, 0.332, 6.691], [8.254, 7.881, 8.512], [9.422, 2.837, 10.363], [8.756, 3.938, 7.947], [3.432, 5.638, 8.395], [9.342, 2.672, 8.778], [2.688, 0.457, 10.858], [2.437, 6.059, 12.0], [6.794, 2.14, 12.962], [3.733, 7.095, 11.635], [6.231, 4.0, 10.712], [9.266, 3.079, 12.936], [1.24, 6.135, 9.697], [0.407, 1.832, 6.646], [3.043, 1.366, 8.364], [9.001, 9.326, 8.495], [4.945, 4.82, 6.265], [0.233, 7.231, 5.596], [10.114, 6.511, 11.713], [9.237, 6.753, 6.034], [3.197, 7.766, 10.206], [8.638, 3.799, 6.32], [2.546, 6.866, 9.02], [3.883, 5.871, 6.84], [1.753, 7.31, 6.122], [0.988, 5.791, 11.236], [8.275, 1.861, 13.518], [5.214, 1.403, 9.879], [9.83, 2.774, 5.819], [2.514, 5.866, 5.944], [5.71, 3.415, 8.292], [4.17, 1.915, 13.14], [1.567, 0.314, 12.054], [7.04, 8.724, 6.118], [5.141, 4.695, 13.018], [0.344, 9.724, 11.788], [8.46, 1.379, 8.3], [5.301, 3.06, 9.813], [8.742, 0.464, 12.798], [4.424, 7.41, 6.864], [8.569, 6.996, 11.539], [5.634, 8.903, 5.314], [6.012, 5.208, 11.808], [10.311, 2.958, 11.713], [9.16, 6.843, 7.657], [8.917, 5.226, 5.607], [3.554, 1.442, 9.907], [8.142, 7.356, 10.019], [3.354, 1.25, 6.796], [6.888, 8.104, 7.64], [0.819, 4.218, 11.553], [7.098, 3.296, 6.023], [4.581, 2.198, 6.284], [8.854, 0.055, 7.45], [5.64, 10.29, 12.158], [8.558, 1.922, 15.082], [1.863, 7.658, 7.741], [7.49, 5.914, 12.064], [5.095, 6.376, 11.09], [5.534, 1.088, 13.088], [8.114, 7.74, 5.372], [9.18, 1.485, 23.671], [6.94, 1.208, 18.217], [0.076, 1.484, 19.622], [6.37, 1.482, 23.721], [9.18, 4.987, 23.669], [0.656, 6.769, 18.24], [1.44, 3.234, 21.91], [3.936, 8.483, 23.672], [6.023, 9.74, 19.192], [2.715, 3.2, 18.071], [1.705, 8.492, 18.256], [10.475, 10.232, 23.298], [1.068, 1.4, 16.098], [4.008, 3.246, 19.608], [3.931, 1.49, 23.667], [5.277, 4.783, 19.182], [7.808, 1.484, 22.198], [7.772, 3.148, 18.05], [3.972, 6.733, 21.712], [2.925, 10.42, 18.067], [9.186, 8.485, 23.672], [5.265, 1.704, 19.364], [5.955, 0.316, 14.537], [3.928, 4.987, 23.673], [6.37, 4.983, 23.723], [3.965, 3.24, 21.712], [1.196, 10.08, 15.279], [5.225, 6.734, 23.298], [7.089, 5.154, 18.044], [2.559, 4.985, 22.196], [9.273, 3.197, 19.563], [9.584, 6.711, 19.593], [4.219, 6.553, 19.558], [6.691, 3.234, 21.909], [10.477, 6.734, 23.294], [1.064, 5.09, 16.255], [5.703, 5.842, 16.67], [2.08, 8.545, 16.189], [8.35, 10.43, 17.944], [9.217, 3.233, 21.715], [1.429, 4.898, 18.26], [1.442, 1.456, 18.084], [7.807, 4.984, 22.198], [4.13, 10.446, 19.598], [9.22, 10.232, 21.714], [1.121, 4.984, 23.72], [8.028, 4.92, 20.044], [9.523, 10.223, 19.502], [1.12, 1.483, 23.725], [6.377, 8.485, 23.724], [6.694, 10.233, 21.906], [5.22, 3.234, 23.296], [0.066, 4.868, 19.781], [5.614, 0.634, 16.839], [6.696, 6.735, 21.912], [5.228, 10.232, 23.296], [1.444, 10.234, 21.91], [3.97, 10.231, 21.715], [3.038, 5.236, 14.865], [9.22, 6.735, 21.712], [2.799, 1.508, 20.103], [2.563, 8.485, 22.198], [2.556, 1.484, 22.199], [2.798, 5.016, 20.03], [8.428, 6.563, 18.051], [1.446, 6.736, 21.904], [2.08, 10.474, 13.544], [10.471, 3.233, 23.298], [8.041, 1.466, 20.08], [7.812, 8.484, 22.199], [1.127, 8.482, 23.721], [3.116, 8.481, 19.912], [0.054, 3.279, 17.839], [1.239, 3.806, 14.322], [9.877, 3.479, 15.683], [6.389, 6.778, 14.655], [7.747, 5.037, 15.924], [1.803, 4.737, 15.155], [6.668, 8.545, 19.398], [5.034, 9.051, 15.676], [0.461, 10.066, 17.881], [3.205, 3.789, 13.011], [7.931, 8.524, 20.0], [6.029, 8.689, 13.533], [0.871, 1.787, 12.011], [5.477, 10.341, 15.762], [5.995, 7.384, 19.159], [3.2, 6.699, 17.875], [10.11, 9.356, 14.349], [6.686, 5.877, 15.616], [0.104, 8.524, 19.842], [4.021, 7.053, 15.736]]}, "structure_after_r2SCAN": {"cell_angstrom": [10.5, 10.5, 29.0], "elements": "Si O Si O O O O O O Si O O Si O O O Si O O O Si O O O Si O O O O O Si O Si Si Si Si Si Si O O O O O Si Si O O O Si O O Si O Si Si O O Si O Si O O O O Si O O O O O Si O O Hf O O O O O O O O Hf Hf O Hf O O Hf O O O O O O O O O Hf Hf Hf Hf Hf Hf Hf O Hf O O O O O Hf Hf Hf Hf O O O Hf O O O Hf O O O Hf O O O O O Hf Hf O O O O Hf O Hf O O O O Dy O O B B O O Dy O Dy O B O O O B O Dy", "tags": "00101001100001000111111100000101000011100011011011010110011001000110111021122122111211212121211222121211122111121121221122221122221212211212122111111111111111111111", "positions_angstrom": [[4.132, 8.754, 5.976], [2.688, 8.373, 5.275], [9.598, 9.526, 12.764], [7.721, 10.191, 6.338], [8.485, 8.333, 12.394], [3.812, 10.216, 6.584], [1.936, 1.716, 6.095], [3.669, 3.078, 10.315], [4.036, 7.862, 12.961], [5.612, 3.394, 6.688], [0.353, 2.418, 8.185], [10.269, 0.332, 6.691], [8.254, 7.881, 8.512], [9.377, 2.829, 10.365], [8.756, 3.938, 7.947], [3.432, 5.638, 8.395], [9.342, 2.672, 8.778], [2.719, 0.367, 10.795], [2.47, 6.009, 11.932], [6.855, 2.085, 12.769], [3.754, 7.061, 11.61], [6.266, 3.983, 10.661], [9.371, 2.981, 12.954], [1.23, 6.148, 9.671], [0.407, 1.832, 6.646], [3.043, 1.366, 8.364], [9.001, 9.326, 8.495], [4.945, 4.82, 6.265], [0.233, 7.231, 5.596], [10.151, 6.48, 11.711], [9.237, 6.753, 6.034], [3.242, 7.748, 10.19], [8.638, 3.799, 6.32], [2.546, 6.866, 9.02], [3.883, 5.871, 6.84], [1.753, 7.31, 6.122], [1.006, 5.756, 11.198], [8.28, 1.786, 13.441], [5.225, 1.393, 9.856], [9.83, 2.774, 5.819], [2.514, 5.866, 5.944], [5.71, 3.415, 8.292], [4.222, 1.803, 12.879], [1.568, 0.244, 11.966], [7.04, 8.724, 6.118], [5.221, 4.557, 12.974], [0.347, 9.648, 11.693], [8.46, 1.379, 8.3], [5.314, 3.043, 9.798], [8.776, 0.403, 12.721], [4.424, 7.41, 6.864], [8.604, 6.938, 11.509], [5.634, 8.903, 5.314], [6.074, 5.154, 11.8], [10.344, 2.914, 11.66], [9.16, 6.843, 7.657], [8.917, 5.226, 5.607], [3.572, 1.406, 9.896], [8.158, 7.322, 10.006], [3.354, 1.25, 6.796], [6.888, 8.104, 7.64], [0.833, 4.176, 11.442], [7.098, 3.296, 6.023], [4.581, 2.198, 6.284], [8.854, 0.055, 7.45], [5.742, 10.218, 11.926], [8.493, 1.829, 15.016], [1.863, 7.658, 7.741], [7.571, 5.814, 12.012], [5.142, 6.348, 11.132], [5.603, 1.017, 12.845], [8.114, 7.74, 5.372], [9.31, 1.435, 23.321], [7.072, 1.219, 17.854], [0.196, 1.388, 19.31], [6.501, 1.433, 23.371], [9.311, 4.938, 23.318], [0.714, 6.721, 17.892], [1.571, 3.184, 21.559], [4.066, 8.434, 23.322], [6.135, 9.654, 18.857], [2.842, 3.16, 17.739], [1.807, 8.408, 17.97], [10.605, 10.182, 22.948], [1.106, 1.432, 15.842], [4.144, 3.193, 19.267], [4.061, 1.44, 23.317], [5.391, 4.725, 18.867], [7.938, 1.435, 21.848], [7.891, 3.138, 17.74], [4.102, 6.683, 21.362], [3.008, 10.36, 17.745], [9.317, 8.436, 23.321], [5.401, 1.656, 19.054], [5.98, 0.27, 14.309], [4.058, 4.938, 23.322], [6.5, 4.933, 23.372], [4.096, 3.191, 21.362], [1.162, 9.994, 15.216], [5.355, 6.684, 22.948], [7.163, 5.149, 17.694], [2.69, 4.936, 21.846], [9.384, 3.175, 19.233], [9.669, 6.667, 19.242], [4.335, 6.493, 19.217], [6.821, 3.185, 21.558], [10.608, 6.684, 22.943], [1.133, 4.978, 15.962], [5.67, 5.882, 16.437], [2.18, 8.444, 15.913], [8.447, 10.408, 17.573], [9.347, 3.183, 21.364], [1.55, 4.887, 17.961], [1.58, 1.442, 17.836], [7.938, 4.935, 21.847], [4.267, 10.394, 19.236], [9.35, 10.183, 21.364], [1.251, 4.935, 23.369], [8.158, 4.897, 19.699], [9.61, 10.171, 19.135], [1.251, 1.434, 23.375], [6.507, 8.436, 23.373], [6.824, 10.184, 21.556], [5.35, 3.185, 22.946], [0.186, 4.844, 19.473], [5.623, 0.638, 16.603], [6.826, 6.686, 21.561], [5.358, 10.183, 22.946], [1.574, 10.185, 21.559], [4.101, 10.181, 21.365], [3.113, 5.179, 14.603], [9.351, 6.686, 21.361], [2.916, 1.461, 19.744], [2.693, 8.436, 21.848], [2.687, 1.435, 21.848], [2.923, 4.958, 19.7], [8.527, 6.53, 17.696], [1.577, 6.686, 21.554], [2.037, 10.446, 13.471], [10.601, 3.183, 22.948], [8.165, 1.408, 19.718], [7.942, 8.435, 21.849], [1.258, 8.433, 23.371], [3.253, 8.425, 19.574], [0.2, 3.213, 17.6], [1.4, 3.673, 14.056], [10.167, 3.17, 15.417], [6.303, 6.712, 14.359], [7.643, 5.001, 15.628], [1.906, 4.649, 14.884], [6.788, 8.472, 19.054], [5.145, 9.002, 15.497], [0.559, 9.99, 17.451], [3.286, 3.688, 12.772], [8.062, 8.466, 19.641], [6.086, 8.668, 13.359], [0.891, 1.719, 11.84], [5.523, 10.306, 15.55], [6.132, 7.296, 18.838], [3.225, 6.608, 17.59], [10.112, 9.261, 14.263], [6.603, 5.843, 15.345], [0.237, 8.5, 19.493], [4.03, 7.041, 15.404]]}, "notes_on_the_results": {"known_limit": "Where our DFT code holds a lanthanide's 4f shell in the core, it uses pslibrary's PAW files with an added f projector. That projector was set by agreement with VASP, so a repeat in VASP isn't wholly independent. "}, "run_times": ["melt and quench of 2 cells with the learned potential PET-MAD, 64 runs (164 atoms): 2,063 to 5,415 s each on 4 vCPUs (AMD EPYC, Intel Xeon).", "r²SCAN relaxation in our DFT code, 128 runs (164 atoms): 121 to 945 s each on 16 vCPUs (AMD EPYC, Intel Xeon).", "HSE06 single point in our DFT code, 4 runs (164 atoms): 488 to 1,310 s each on 16 vCPUs (AMD EPYC, Intel Xeon)."]}